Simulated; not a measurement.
{"formula": "KBa2P5O15", "space_group": "Pc", "property": "Bader charges", "method": {"name": "r²SCAN, with Bader's analysis of the density", "program": "our DFT code", "known_error": "In our tests on over 100 crystals, our DFT code's and VASP's mean charges of an element differed by 0.01 e in the median, and by about 0.3 e at most, in perchlorates, where our DFT code's match a calculation with all the electrons."}, "notes": ["Sites are numbered by element in the order of the structure's list, and are given only where an element's atoms differ by 0.05 e or more.", "A Bader charge is not an oxidation state: in a salt it's usually smaller, and in an alloy it also counts how the atoms share the space.", "Our own script averages the atoms' charges, and gives any maximum of the density on a bond between two like atoms of a non-metal or metalloid to those atoms.", "The remaining notes are on the crystal's structure and ground state.", "The gap in r²SCAN is typically 20 to 30% too narrow, by our tests."], "values": {"mean_charges_e": {"K": 0.91, "Ba": 1.72, "P": 3.86, "O": -1.58}, "charges_of_unlike_sites_e": {"O1": -1.56, "O2": -1.61, "O3": -1.56, "O4": -1.61, "O5": -1.57, "O6": -1.55, "O7": -1.56, "O8": -1.55, "O9": -1.62, "O10": -1.61, "O11": -1.56, "O12": -1.56, "O13": -1.63, "O14": -1.55, "O15": -1.56}, "mean_basin_volumes_Å3": {"K": 21.2, "Ba": 24.7, "P": 2.9, "O": 17.0}}, "structure": {"cell": {"a": 8.651, "b": 7.33, "c": 13.798, "beta": 128.36}, "sites": [["K", "2a", 0, 0.1435, 0.0025], ["Ba", "2a", 0.1784, 0.336, 0.3782], ["Ba", "2a", 0.5906, 0.3711, 0.2899], ["P", "2a", 0.091, 0.3999, 0.6072], ["P", "2a", 0.3821, 0.1611, 0.9825], ["P", "2a", 0.4149, 0.8465, 0.2823], ["P", "2a", 0.7582, 0.3464, 0.6189], ["P", "2a", 0.8024, 0.0477, 0.1854], ["O", "2a", 0.1966, 0.4483, 0.1984], ["O", "2a", 0.2381, 0.2337, 0.6443], ["O", "2a", 0.2753, 0.0048, 0.4737], ["O", "2a", 0.3237, 0.2132, 0.8508], ["O", "2a", 0.3558, 0.3296, 0.0324], ["O", "2a", 0.4159, 0.0475, 0.2714], ["O", "2a", 0.5743, 0.3544, 0.4882], ["O", "2a", 0.5945, 0.2641, 0.8328], ["O", "2a", 0.6101, 0.1166, 0.0546], ["O", "2a", 0.7609, 0.166, 0.6845], ["O", "2a", 0.8145, 0.1231, 0.2905], ["O", "2a", 0.8112, 0.5, 0.7049], ["O", "2a", 0.9367, 0.3012, 0.6159], ["O", "2a", 0.9699, 0.0834, 0.1843], ["O", "2a", 0.9908, 0.4439, 0.4748]], "relaxed_in": "r²SCAN", "starting_structure": "a measured one from the Crystallography Open Database"}, "ground_state": {"method": "r²SCAN", "program": "our DFT code", "energy_above_hull_meV_per_atom": 6, "magnetic_order": "none"}, "run_times": {"this_property": ["Our DFT code, r²SCAN single point with Bader charges (46 atoms, 75 k-points): 54 s on 16 vCPUs (AMD EPYC)."]}}